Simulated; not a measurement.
{"formula": "NaLaPd2In4", "space_group": "Amm2", "property": "orbital make-up of the electronic states", "method": {"name": "r²SCAN, with Löwdin's projections of the states", "program": "our DFT code", "known_error": "In our tests on 61 crystals, our DFT code and VASP agreed within 0.05 eV on a centre and 1 point on a share nine times in ten, but another choice of orbitals often changes a share by 10 to 60% of itself, and typically moves a centre by 0.1 eV, or by 0.3 for an early metal's d and 0.7 for a metal's p."}, "notes": ["Our DFT code projects the states on free atoms' orbitals, made orthogonal by Löwdin's method, and our own script averages over energy, so counts and shares are approximate.", "A shell's centre is the mean energy of the middle 80% of its filled states, over all its element's atoms, and its marks are the means around their 10% and 90% points. Its count includes its share of the bonds, so a formally empty shell has one too.", "Energies are from the Fermi level, and states are counted down to −12 eV, or −17 for La 5d, In 5s and In 5p. A shell may have gaps between its marks, so its centre is a mean and needn't be a level. Weight in a distant band can pull a mark far out, and the centre too.", "Densities of states are of both spins, and are converged to about 5%, except beside narrow peaks and in dips. Those at the Fermi level are averaged over about 0.1 eV, so beside a steep edge they take in its tail.", "The rest of the states lies in shells that aren't named, such as most elements' outer s, or in no orbital, as between the atoms. Most metals' empty p shells aren't projected on, so their neighbours' counts and shares take in part of that weight.", "The d shell of La is wide enough to take in part of the neighbours' states, so its weight in the filled states and at the Fermi level can be too high.", "The f shell of La is empty in the free atom, so its count is mixed in from other states, and its weight in the filled states and at the Fermi level depends much on the projection.", "These states are calculated without spin–orbit coupling, which would split In 5p."], "structure": {"cell": {"a": 7.779, "b": 4.564, "c": 10.332}, "sites": [["Na", "2a", 0, 0, 0], ["La", "2b", 0.5, 0, 0.1347], ["Pd", "2a", 0, 0, 0.2779], ["Pd", "2b", 0.5, 0, 0.8546], ["In", "4c", 0.1897, 0, 0.7158], ["In", "4c", 0.2921, 0, 0.425]], "relaxed_in": "r²SCAN", "starting_structure": "a calculated one from the Open Quantum Materials Database"}, "values": {"filled_shells": {"La 5d": {"electrons_per_atom": 2.1, "centre_eV": -2.57, "lower_mark_eV": -6.2, "upper_mark_eV": -0.4}, "La 4f": {"electrons_per_atom": 0.2, "centre_eV": -1.82, "lower_mark_eV": -4.2, "upper_mark_eV": -0.3}, "Pd 4d": {"electrons_per_atom": 9.3, "centre_eV": -3.27, "lower_mark_eV": -4.3, "upper_mark_eV": -2.2}, "In 5s": {"electrons_per_atom": 1.1, "centre_eV": -5.78, "lower_mark_eV": -7.9, "upper_mark_eV": -1.7}, "In 5p": {"electrons_per_atom": 2.1, "centre_eV": -2.69, "lower_mark_eV": -6.3, "upper_mark_eV": -0.5}}, "states_at_the_fermi_level_per_eV_per_atom": 0.37, "mean_states_per_eV_per_atom_in_ranges_from_the_fermi_level": {"−1.5 to 0 eV": 0.43, "−0.3 to 0 eV": 0.38, "0 to 0.3 eV": 0.4, "0 to 1.5 eV": 0.43}, "shares_at_the_fermi_level_percent": {"In 5p": 50, "La 5d": 19, "In 5s": 10, "Pd 4d": 10, "La 4f": 3, "the rest": 9}, "states_at_the_fermi_level_per_eV_per_atom_of_its_element": {"La 5d": 0.57, "La 4f": 0.077, "Pd 4d": 0.14, "In 5s": 0.072, "In 5p": 0.36}}, "ground_state": {"method": "r²SCAN", "program": "our DFT code", "energy_above_hull_meV_per_atom": 0, "magnetic_order": "none"}, "notes_on_the_results": {"notes": ["Within 1.5 eV of the Fermi level the density of states, per eV and atom and averaged over about 0.1 eV, is highest (0.65) at the upper end of that range. Within 1.5 eV of the Fermi level it is lowest (0.34) at +0.30 eV."]}, "run_times": {"this_property": ["Our DFT code, r²SCAN single point with density of states (8 atoms, 405 k-points, 2,304-point k-mesh for the density of states): 53 s on 16 vCPUs (Intel Xeon)."]}}